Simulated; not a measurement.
{"formula": "Ti5Ir3", "space_group": "P4/mmm", "property": "optical response and colour of a metal", "method": {"name": "r²SCAN", "program": "dft", "known_error": "In our tests on 21 metals, its reflectance near 633 nm missed the measured one by 4 percentage points in the median, but by 19 to 28 in copper, TiN and AuAl₂, and in an earlier test by 38 in VN."}, "notes": ["The spectrum is that of independent particles, without local fields or spin–orbit coupling. The free electrons' damping isn't calculated, but taken as 0.1 eV. The transitions between bands are smeared by 0.1 eV, and their lifetimes, which would smooth peaks and dips, are left out.", "A reflectance is a flat surface's at normal incidence, and the colour is that of its mirror reflection in daylight. They and ε are means over polarisations. The film is free-standing and has that mean ε, and the sunlight is AM1.5G. The sphere is far smaller than the wavelength, and a value for a range is a mean over photon energy.", "The lowest plasmon is taken as the first energy at which ε₁ rises through zero with an ε₂ under 2, or under 5 if that zero is sharp. The strongest peak of energy loss can lie far higher. Over 8 eV ε₁ often grazes zero, so the plasmon can be many eV wide, and another zero could have counted. Its energy hasn't been tested against measurement."], "values": {"unscreened_plasma_energy_of_free_electrons_eV": 3.04, "least_unscreened_plasma_energy_over_polarisations_eV": 1.85, "polarisation_of_plasmon_and_onset": "across c", "lowest_plasmon_eV": 13.62, "interband_onset_eV": null, "reflectance_percent": {"450 nm": 53, "550 nm": 58, "633 nm": 56, "650 nm": 56}, "permittivity_at_633_nm": {"ε1": 9.7, "ε2": 30}, "interband_ε2": {"0.5 eV": 63, "0.75 eV": 45, "1 eV": 39, "1.25 eV": 41, "1.5 eV": 28, "2 eV": 30, "3 eV": 20, "5 eV": 13}, "colour_CIELAB": {"L*": 80, "a*": -2, "b*": 4, "C*": 4}, "sunlight_absorbed_by_an_opaque_piece_percent": 42, "daylight_through_a_10_nm_film_percent": 15, "width_of_hyperbolic_range_eV": 0.0, "absorption_of_a_small_sphere_in_water_um2_per_um3": {"400 to 700 nm": 9.8, "700 to 1350 nm": 3.7}, "mean_interband_ε2_from_800_to_2500_nm": 41}, "structure": {"cell": {"a": 3.063, "c": 12.916}, "sites": [["Ti", "1a", 0, 0, 0], ["Ti", "2g", 0, 0, 0.2462], ["Ti", "2h", 0.5, 0.5, 0.3771], ["Ir", "1b", 0, 0, 0.5], ["Ir", "2h", 0.5, 0.5, 0.1207]], "relaxed_in": "r²SCAN", "starting_structure": "a calculated one from the Alexandria database"}, "ground_state": {"method": "r²SCAN", "program": "dft", "energy_above_hull_meV_per_atom": 18, "magnetic_order": "none"}, "notes_on_the_results": {"notes": ["The free electrons' plasma energy is 3.04 eV (3.5 across c and 1.9 along c). The plasmon is given for light polarised across c, where the crystal conducts best. That polarisation's ε₁ first rises through zero at 0.62 eV, but with an ε₂ of 54 that is too damped to count as a plasmon. The lowest zero that is sharp, or has little loss, is the plasmon at 13.62 eV.", "For light polarised across c, the ε₂ of the transitions between bands is already over 1 at 0.3 eV, the lowest energy that is looked at, so no onset is given. A clear window, in which it stays under 1 just above the plasmon, is looked for only where the plasmon lies under 5 eV.", "At 633 nm, depending on the polarisation, it reflects 58% across c and 53% along c, a contrast of 5 points.", "The absorption of a small sphere of it in water has no strong, clear peak between 0.5 and 5 eV, but rises to 37 μm² per μm³ by 5 eV. The sphere's plasmon needs ε₁ near −3.5 and a small ε₂.", "From 2.64 eV to 3.04 eV, ε₁ is negative for one polarisation and positive for another, and that is the widest of several such stretches. But to count as hyperbolic it has to be larger in size than ε₂ in both, and no such range is 0.05 eV wide. Within that stretch it comes nearest at 2.84 eV, where ε is −0.74 + 22i across c and 8.1 + 18i along c."]}, "run_times": {"this_property": ["r²SCAN single point with independent-particle optics (8 atoms, 484 k-points, 78 empty bands): 16 min on 4 vCPUs (AMD EPYC)."]}}